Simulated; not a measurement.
{"property": "binding of a point defect to a dislocation", "host": "InP", "host_structure": "zinc-blende", "dislocation": "30° Shockley partial", "burgers_vector": "1/6⟨112⟩, 2.41 Å long", "line": "⟨110⟩", "glide_plane": "{111}", "core": "In core", "form": "glide set, with its core atoms paired along the line", "defect": "interstitial H", "series": ["Interstitials at the 30° Shockley partial (In core) in InP, by defect", "Interstitial H at the dislocations of InP, by dislocation"], "definition": "The defect's energy in the perfect crystal less that at its best place found at the core, each over the same cell without it, so that a positive value means attraction. The defect is defined by the atoms added and removed, and may take any shape. The main value has the Fermi level 65% of the way up each method's own gap, which is about as near to the middle as the clean cores stay neutral in HSE06, and on each side the charge that HSE06 makes stable there, among those found. The cores' own bands keep their filling.", "cell": "A periodic cell of 576 atoms, 16.7 Å long along the line, has two straight dislocations of opposite sign, joined by a ribbon of intrinsic stacking fault. Each lies 20 Å from the nearest other, and the cell was strained to cancel its mean stress, except along the line. The two cores are chemically unlike, and can carry opposite charges, which shifts each one's electrostatic potential. One dislocation takes the defect.", "method": "Plane-wave PAW DFT in our DFT code, at 0 K, with no vibrations or spin–orbit coupling. Every run has a cutoff of 330 eV (the middle of its fade, and below the program's default for many elements) and Gaussian smearing of 0.01 eV. r²SCAN relaxed the structures, at its own lattice. The values in HSE06 and a dielectric-dependent r²SCAN hybrid (10.3% exact exchange, which is 1/ε∞ in r²SCAN) are single points on those. Each supercell's energy follows our DFT code's search for lower electronic states, magnetic ones included. The reference is a perfect supercell of 576 atoms with the same length along the line. Forces are under 0.02 eV/Å, at the k-point (¼, ¼, ¼). Charged cells have Kumagai and Oba's correction, with r²SCAN's static permittivity (a mean of 12.7), and the two cells are aligned by the potential at the atoms farthest from the cores. A charge counts only where our own test finds its carriers bound to the defect, and not spread through the cell or along a core. A carrier that only a hybrid's own relaxation would trap is missed.", "search": "At the core the learned potential PET-MAD made 96 relaxations, from unlike hollows and other places and from random leaps. At each charge of the main search another learned potential relaxed 76 starts. DFT relaxed 8 structures: the lowest of those, and at other charges its own lowest. The perfect crystal was searched likewise, with 10 in DFT.", "known_errors": "This kind of calculation missed its small check against measurements. In Si, r²SCAN binds neutral O 44% and neutral B 90% more strongly than measured, and neutral Au 53% more weakly, though measurements average over sites. A weaker check of sites, mostly against images of nitride alloys, passed with 9 of 10: in eight cases in GaN, AlN and diamond (four from one experiment) r²SCAN puts the solute on the observed side of the core, as its size alone would, and in GaN it picks the dislocation that gathers more Al, but not the one that gathers more Mg. Binding energies in other hosts, and the charge levels, are unchecked. In 15 repeats, a cell with 1.8 times the atoms changed r²SCAN's binding by 0.025 eV (3%) on average, and by up to 0.08 eV (20%) for a charged dopant in GaAs. In 5, a longer line changed it by 0.016 eV (1%) on average. In 29 random cases, two searches from different seeds, one twice as wide and neither with exchanges of atoms, gave main values within 0.05 eV in 25. For a vacancy and an interstitial in SiC they differed by 0.6 and 0.7 eV (19 and 66%). In 6 cases the energy at some charge differed by over 0.1 eV, so the other charges and the levels are less sure. On 67 bindings in 14 semiconductors, r²SCAN in VASP differed by 0.024 eV (2%) on average, and at most by 0.18 eV (43%), for Cu in InP. That leaves out five in which VASP ended in another spin state, and those in which it gave no value. In 58 tests of r²SCAN, PBEsol and RPBE on small cells, these settings gave forces within 0.5% of those at 600 eV with the default cores.", "doubts": ["A charged defect's binding here includes the electrostatic potential of a charged line, which depends on the distance to the other core, and in a real crystal on its screening."], "charge": {"at_the_core": 1, "in_the_perfect_crystal": 1}, "binding_energy_eV": {"r²SCAN": 1.27, "HSE06": 1.23, "dielectric-dependent r²SCAN hybrid": 1.29}, "agreement": "All find attraction. They span 0.06 eV, or 5% of their mean size.", "by_charge": {"+3": {"r²SCAN at the core": "2 In at 1.86 Å, 0.0 μB, but not stable while the clean core is neutral, so the core itself may hold these carriers", "r²SCAN in the perfect crystal": "leaves holes in a band"}, "+2": {"r²SCAN at the core": "2 In at 1.86–1.87 Å, 1.0 μB, but not stable while the clean core is neutral, so the core itself may hold these carriers", "r²SCAN in the perfect crystal": "not calculated"}, "+1": {"r²SCAN at the core": "2 In at 1.86–1.87 Å, 0.0 μB", "r²SCAN in the perfect crystal": "1 P at 1.42 Å, 0.0 μB", "binding_eV": {"r²SCAN": 1.27, "HSE06": 1.23}}, "0": {"r²SCAN at the core": "leaves electrons in a band", "r²SCAN in the perfect crystal": "1 P at 1.46 Å, 1.0 μB, and metastable, as freeing carriers to a band gains 0.29 eV"}, "−1": {"r²SCAN at the core": "not calculated", "r²SCAN in the perfect crystal": "4 In at 2.06–2.51 Å, 0.0 μB"}}, "charge_levels": {"about": "Transitions between the charges that count, in eV above the perfect crystal's valence edge, so with no shallow, hydrogen-like ones. HSE06 has only the charges that r²SCAN makes stable in or near its gap, at the core or in the crystal. The core's are given only within the window in which the clean core stays neutral, as judged by the clean array's bands and by opening a bond to trap two carriers.", "r²SCAN": {"crystal's_gap": 1.03, "in_the_perfect_crystal": "none found", "window": [0.56, 1.01], "at_the_core": "none found", "binding_eV_with_the_Fermi_level_at_the_window's_ends": [1.27, 1.27]}, "HSE06": {"crystal's_gap": 1.36, "in_the_perfect_crystal": {"+1/−1": 1.33}, "window": [0.83, 1.33], "at_the_core": "none found", "binding_eV_with_the_Fermi_level_at_the_window's_ends": [1.23, 1.23]}}, "by_place": {"about": "r²SCAN's binding at each unlike place that it relaxed, with the charge +1 there and in the perfect crystal.", "columns": ["x from the core's middle (Å)", "y", "the clean site's volume (% over the crystal's)", "nearest atoms", "binding (eV)"], "rows": [[0.1, 0.8, 1.3, "2 In at 1.86–1.87 Å", 1.27], [-1.0, 0.3, 1.8, "1 P at 1.43 Å", 0.63], [1.2, 0.4, 2.2, "1 P at 1.43 Å", 0.63], [-0.6, -3.3, 3.5, "1 P at 1.43 Å", 0.46]]}, "structures_in_r²SCAN": {"about": "Of the main states. Atoms are given in Å from the guest, with z along the line, and at the core y normal to {111}. The crystal's nearest neighbours are 2.56 Å apart. An interstitial's clean site is the six nearest atoms of the clean cell. A Löwdin charge depends on its basis, and suits only a comparison of the two places.", "clean_core": {"period_ang": 8.35, "in_8.35_ang_of_line": {"rings_of_3_4_5_or_7_atoms": {"5": 3}, "atoms_without_their_four_usual_neighbours": {"In bonded to 1 In and 3 P": 2}}, "shortest_and_longest_bonds_ang": {"In–P": [2.51, 2.65], "In–In": [2.8, 2.8]}, "least_and_greatest_bond_angle_deg": [89, 128]}, "at_the_core": {"ang_from_the_core's_middle": 0.8, "side": "the extra half-plane's (compressed)", "clean_site's_Voronoi_volume_percent_over_the_crystal's": 1.3, "electron's_potential_energy_at_the_clean_site_over_the_far_atoms'_eV": 0.42, "nearest_atoms": "2 In at 1.86–1.87 Å", "host_atoms_that_moved_over_0.3_bonds": 0, "Lowdin_charge_e": -0.18, "moment_added_to_the_cell_muB": 0.0, "charge_correction_eV": 0.06, "atoms": ["H 0.00 0.00 0.00", "In 0.06 0.00 1.86", "In -0.06 0.00 -1.87", "P 2.28 -1.15 1.76", "P -2.28 -1.14 -1.77", "P -0.01 2.50 -2.07", "P 0.03 2.49 2.15", "In -3.41 -0.25 0.35", "P -2.13 -1.09 2.47", "In 3.41 -0.25 -0.37", "P 2.13 -1.10 -2.47", "In -1.18 3.29 0.07", "P -3.52 2.31 0.23", "P 3.55 2.31 -0.16", "In -1.88 -3.65 -1.34", "In 1.90 -3.67 1.29", "In 2.44 3.25 1.95", "P -0.56 -4.41 0.82"]}, "in_the_perfect_crystal": {"nearest_atoms": "1 P at 1.42 Å", "host_atoms_that_moved_over_0.3_bonds": 0, "Lowdin_charge_e": -0.02, "moment_added_to_the_cell_muB": 0.0, "charge_correction_eV": 0.06, "atoms": ["H 0.00 0.00 0.00", "P 0.66 -0.46 -1.17", "In -1.03 0.73 1.73", "In 0.49 -3.02 -0.90", "In 3.02 0.55 -0.90", "In -0.77 0.55 -3.07", "P 0.50 -0.35 3.38", "P -3.23 -0.35 1.24", "P -0.74 3.16 1.24", "P 1.69 -3.75 1.23", "P 4.10 -0.34 1.23", "P -1.95 -3.75 -0.87", "P 2.89 3.09 -0.87", "P -3.16 -0.34 -2.95", "P -0.73 3.09 -2.95", "In 0.46 -2.93 3.31", "In 2.91 0.55 3.31", "In -3.14 -2.93 1.24", "In 1.71 3.94 1.24", "In -4.37 0.55 -0.88", "In -1.97 3.94 -0.89"]}}, "run_times": ["r²SCAN relaxation of the host alone in the dipole's cell, with a search for lower electronic states, in our DFT code (576 atoms): 53 s on one H100.", "a search of a defect's sites and shapes, with the learned potential PET-MAD, 2 runs (576 atoms): 262 to 379 s each on 16 vCPUs (AMD EPYC, Intel Xeon).", "r²SCAN relaxation of the defect in the dipole's cell, with a search for lower electronic states, in our DFT code, 8 runs (577 atoms): 50 to 168 s each on one H100.", "relaxations with a learned potential, and not DFT, 10 runs (577 atoms): 15 to 20 s each on one shared H100.", "r²SCAN relaxation of the host after the guest has left, in the dipole's cell, with a search for lower electronic states, in our DFT code (576 atoms): 74 s on one H100.", "HSE06 single point of the defect in the dipole's cell, with a search for lower electronic states, in our DFT code, 2 runs (577 atoms): 125 to 126 s each on one H100.", "HSE06 single point of the host alone in the dipole's cell, with a search for lower electronic states, in our DFT code (576 atoms): 116 s on one H100.", "r²SCAN relaxation of carriers that the clean core traps, in the dipole's cell, with a search for lower electronic states, in our DFT code, 2 runs (576 atoms): 49 to 128 s each on one H200.", "HSE06 single point of carriers that the clean core traps, in the dipole's cell, with a search for lower electronic states, in our DFT code (576 atoms): 108 s on one H200.", "dielectric-dependent r²SCAN hybrid single point of the defect in the dipole's cell, with a search for lower electronic states, in our DFT code (577 atoms): 162 s on one H100.", "dielectric-dependent r²SCAN hybrid single point of the host alone in the dipole's cell, with a search for lower electronic states, in our DFT code (576 atoms): 146 s on one H200.", "r²SCAN relaxation of the host alone in the perfect supercell, with a search for lower electronic states, in our DFT code (576 atoms): 46 s on one H100.", "r²SCAN relaxation of the defect in the perfect supercell, with a search for lower electronic states, in our DFT code, 3 runs (577 atoms): 55 to 107 s each on one H100.", "r²SCAN relaxation of the defect in the perfect supercell, with a search for lower electronic states, in our DFT code, 7 runs (577 atoms): 47 to 92 s each on one H200.", "HSE06 single point of the defect in the perfect supercell, with a search for lower electronic states, in our DFT code (577 atoms): 110 s on one H200.", "HSE06 single point of the host alone in the perfect supercell, with a search for lower electronic states, in our DFT code (576 atoms): 111 s on one H200.", "HSE06 single point of the defect in the perfect supercell, with a search for lower electronic states, in our DFT code (577 atoms): 122 s on one H100.", "dielectric-dependent r²SCAN hybrid single point of the defect in the perfect supercell, with a search for lower electronic states, in our DFT code (577 atoms): 163 s on one H100.", "dielectric-dependent r²SCAN hybrid single point of the host alone in the perfect supercell, with a search for lower electronic states, in our DFT code (576 atoms): 148 s on one H200."]}